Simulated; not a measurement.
{"formula": "Au7ZnIn2Sb2", "space_group": "I4/mmm", "property": "relaxed structure and formation energy", "method": {"name": "r²SCAN", "program": "our DFT code", "known_error": "On alloys and other crystals with few anions or none in our tests, it missed measured formation enthalpies by 0.05 eV per atom and volumes by 1.5% on average. Its competing phases and elements may have used any of our builds. Put on one zero, their energies agreed within 0.13 meV per atom in nine of ten, but about one magnetic run in fifty ended in another state."}, "notes": ["A learned potential took the relaxation's first steps, and DFT finished it. No distortion of lower symmetry was looked for, except any that an order of spins or orbitals brings, so the crystal may be unstable against one.", "The values with spin–orbit coupling rest on a further run, with no atom moved. All the others leave it out. In our tests on six compounds, our DFT code and VASP differed by 0.01 eV per atom on average in the coupling's effect on the formation energy.", "The hull is built from a list of measured and predicted phases of these elements, in the same method. Most of those were relaxed by a learned potential and then loosely by DFT, which in a few left the potential's cell as it was.", "In our tests the cohesive energies of 22 transition metals missed by 0.4 eV per atom on average, and a compound carries its elements' errors in proportion.", "The states at the Fermi level are averaged over about 0.1 eV.", "A label such as Au1 counts that element's sites, in the structure's order.", "Our list of phases has no other structure of this formula, so none was compared."], "structure": {"cell": {"a": 3.995, "c": 33.272}, "sites": [["Au", "2a", 0, 0, 0], ["Au", "4e", 0, 0, 0.2035], ["Au", "8g", 0, 0.5, 0.0635], ["Zn", "2b", 0, 0, 0.5], ["In", "4e", 0, 0, 0.1234], ["Sb", "4e", 0, 0, 0.2862]], "relaxed_in": "r²SCAN", "before_relaxation": {"source": "a calculated one from the Alexandria database", "space_group": "I4/mmm", "cell": {"a": 4.026, "c": 33.819}, "sites": [["Au", "2a", 0, 0, 0], ["Au", "4e", 0, 0, 0.204], ["Au", "8g", 0, 0.5, 0.0638], ["Zn", "2b", 0, 0, 0.5], ["In", "4e", 0, 0, 0.1241], ["Sb", "4e", 0, 0, 0.2862]]}}, "values": {"formation_energy_eV_per_atom": -0.085, "energy_above_hull_meV_per_atom": 76, "cohesive_energy_eV_per_atom": 3.03, "band_gap_eV": 0.0, "states_at_fermi_level_per_eV_per_atom": 0.36, "unenhanced_sommerfeld_coefficient_mJ_per_K2_per_mol_of_atoms": 0.85, "density_g_per_cm3": 11.99, "volume_Å3_per_atom": 22.12, "magnetic_order": "none", "formation_energy_with_spin_orbit_eV_per_atom": -0.096, "band_gap_with_spin_orbit_eV": 0.0, "states_at_fermi_level_with_spin_orbit_per_eV_per_atom": 0.37, "dimensions_of_bonding": 3, "is_polar": false, "nearest_neighbours_Å": {"Au–In": 2.67, "Au–Sb": 2.75, "Au–Zn": 2.82}, "neighbours": {"Au1": "4 Zn at 2.82 Å and 8 Au at 2.91 Å [cuboctahedron]", "Au2": "1 In at 2.67 Å and 5 Sb (1 at 2.75 and 4 at 2.85 Å)", "Au3": "2 In at 2.82 Å, 6 Au (4 at 2.82 and 2 at 2.91 Å) and 2 Zn at 2.91 Å", "Zn": "12 Au (4 at 2.82 and 8 at 2.91 Å) [cuboctahedron]", "In": "5 Au (1 at 2.67 and 4 at 2.82 Å)", "Sb": "5 Au (1 at 2.75 and 4 at 2.85 Å) [square pyramid]"}, "shortest_distances_of_other_pairs_Å": {"Sb–Sb": 3.71, "Zn–Zn": 3.99, "In–In": 3.99}, "lowest_mixture_of_other_formulas": [{"formula": "Au2InSb", "space_group": "P-6m2", "share_of_atoms": 0.667, "formation_energy_eV_per_atom": -0.167, "structure_is_by_analogy": true}, {"formula": "Au3Zn", "space_group": "Cmce", "share_of_atoms": 0.333, "formation_energy_eV_per_atom": -0.149, "structure_is_from": "the Materials Project"}], "energy_above_that_mixture_meV_per_atom": 76}, "notes_on_the_results": {"notes": ["The formation energy is relative to fcc Au, hcp Zn, tetragonal In and rhombohedral Sb.", "No lower state came from starting with parallel or opposed spins."]}, "run_times": {"relaxation_and_ground_state": ["The learned potential PET-MAD, first guess at the structure, which DFT may not use (12 atoms): 12 s on 4 vCPUs (AMD EPYC).", "Our DFT code, r²SCAN single point, 8 runs (12 atoms): from 15 s (49 k-points, spin-polarised) to 73 s (243 k-points, spin-polarised, light settings) on 4 vCPUs (Intel Xeon), summing to 5.3 min.", "Our DFT code, r²SCAN single point, 3 runs (24 atoms, 100 k-points, spin-polarised, light settings): 19 to 48 s each on 16 vCPUs (Intel Xeon), summing to 91 s.", "Our DFT code, r²SCAN relaxation, 2 runs (12 atoms, 5 steps): 12 s (243 k-points) and 19 s (324 k-points) on 16 vCPUs.", "Our DFT code, r²SCAN single point with band energies (12 atoms, 200 k-points, bands at 103 k-points): 16 s on 16 vCPUs (Intel Xeon).", "Our DFT code, r²SCAN single point with density of states (12 atoms, 81 k-points, 648-point k-mesh for the density of states): 44 s on 4 vCPUs (Intel Xeon).", "Our DFT code, r²SCAN+SOC single point with density of states (12 atoms, 81 k-points, 648-point k-mesh for the density of states): 34 s on 16 vCPUs (Intel Xeon).", "Together these used 71 vCPU-minutes."]}}